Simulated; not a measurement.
{"formula": "Mn2P", "space_group": "Pnma", "property": "Bader charges", "method": {"name": "r²SCAN, with Bader's analysis of the density", "program": "our DFT code", "known_error": "In our tests on over 100 crystals, our DFT code's and VASP's mean charges of an element differed by 0.01 e in the median, and by about 0.3 e at most, in perchlorates, where our DFT code's match a calculation with all the electrons."}, "notes": ["Sites are numbered by element in the order of the structure's list, and are given only where an element's atoms differ by 0.05 e or more.", "A Bader charge is not an oxidation state: in a salt it's usually smaller, and in an alloy it also counts how the atoms share the space.", "Our own script averages the atoms' charges, and gives any maximum of the density on a bond between two like atoms of a non-metal or metalloid to those atoms.", "Electrons between the atoms, as in an electride, count as an atom's unless the density has a maximum there.", "The remaining notes are on the crystal's structure and ground state.", "r²SCAN can give a metal moments that are too large, or that the real one lacks, and can choose the wrong order.", "r²SCAN's large moments on Mn made several metals' volumes over 5% too large in our tests."], "caution": "The crystal's structure or ground state is in some doubt; see the notes after the results.", "values": {"mean_charges_e": {"Mn": 0.58, "P": -1.17}, "charges_of_unlike_sites_e": {"Mn1": 0.75, "Mn2": 0.42}, "mean_basin_volumes_Å3": {"Mn": 10.3, "P": 15.3}}, "structure": {"cell": {"a": 6.092, "b": 3.322, "c": 7.111}, "sites": [["Mn", "4c", 0.0369, 0.25, 0.1644], ["Mn", "4c", 0.139, 0.25, 0.5637], ["P", "4c", 0.2605, 0.25, 0.8643]], "relaxed_in": "r²SCAN", "starting_structure": "a calculated one from the Open Quantum Materials Database"}, "ground_state": {"method": "r²SCAN", "program": "our DFT code", "energy_above_hull_meV_per_atom": 0, "magnetic_order": "ferromagnetic", "kind_of_order_is_decided_in_this_method": false}, "notes_on_the_results": {"notes": ["The remaining notes are on the crystal's structure and ground state.", "The magnetic order is undecided, since the lowest states are too close to rank with confidence."]}, "run_times": {"this_property": ["Our DFT code, r²SCAN single point with Bader charges (12 atoms, 600 k-points, spin-polarised): 47 s on 16 vCPUs (AMD EPYC)."]}}